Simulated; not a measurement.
{"material": "amorphous SiO₂/largely crystalline HfO₂ with an oxide layer of 75% Ba and 25% Nb", "family": "dipole layers between amorphous silica and largely crystalline hafnia", "design": {"dopant": "Nb", "codopant": "Ba", "share": 75}, "added_cations_1e14_per_cm2": {"Ba": 5.44, "Nb": 1.81}, "method": "Learned potentials made this structure. NEP89 quenched the two films, and PET-MAD relaxed them, and then, with every mass set to 25 u, melted the middle of the stack at 5000 K, held it at 3200 K for 4.5 ps, cooled it to 1400 K in 9 ps and then to 100 K, and relaxed it. r²SCAN at 500 eV (PAW, Γ point, dipole correction) then relaxed it for up to 12 steps, towards 0.12 eV/Å. Atoms tagged 0 stayed where the potentials put them, and those tagged 2 moved as one body. The undoped stacks' and crystalline oxides' values were calculated beforehand in the DFT code, with the same PAW files. A threshold shift is the vacuum step of a blank, which is the same stack with a layer of HfO₂, less this stack's.", "check_against_measurements": "This method missed its check: for six elements, differences between mean shifts were 0.32 V off, where 0.25 was allowed and predicting no change gives 0.44. That supports a large change's direction, and not its size. The other quantities are unchecked. No measured shift was compared for Ba. No measured shift was compared for Nb.", "limits": "There is no silicon channel, gate metal or fixed charge, and the layer was put at the interface by hand. The potentials have no explicit long-range electrostatics. PET-MAD's energies favour large dipoles more than r²SCAN's do, so it probably exaggerates differences between layers. The slab's free faces can set its gap. The melt's height is fixed by an assumed volume for each oxide, which the added thickness mostly repeats.", "note": "This is one small glass. Its step scatters from glass to glass by 0.6 to 1.2 V, depending on the layer, so only the mean of many is a prediction. A state's shares are as the DFT code divides it among the atoms, and another division would give other shares.", "zero_of_the_shifts": "The blank only adds HfO₂ to HfO₂, which should shift nothing, yet its vacuum step lies 0.26 ± 0.05 V from that of the stack with no layer, for an unknown cause. So the zero of these shifts is unsure by about that much, and those from the blank were mostly more negative than the measured ones.", "threshold_shift_of_all_cells_V": {"mean": -1.18, "standard_error": 0.075, "cells": 127, "mean_from_the_stack_with_no_layer": -0.92}, "r2SCAN": {"vacuum_step_hafnia_less_silica_eV": -0.161, "slab_gap_eV": 3.679, "highest_filled_state_shares": {"O": 0.96, "Si": 0.0, "Hf": 0.01, "Ba": 0.02, "Nb": 0.01}, "lowest_empty_state_shares": {"O": 0.5, "Si": 0.06, "Hf": 0.05, "Ba": 0.14, "Nb": 0.25}, "threshold_shift_V": -1.364, "largest_force_left_eV_per_angstrom": 0.065, "dopants": {"Ba": {"effective_coordination_number": 5.28, "oxygen_bond_angstrom": 2.67, "share_of_its_oxygens_on_Si": 0.28, "share_of_its_oxygens_on_Hf": 0.6}, "Nb": {"effective_coordination_number": 4.55, "oxygen_bond_angstrom": 1.928, "share_of_its_oxygens_on_Si": 0.2, "share_of_its_oxygens_on_Hf": 0.5}}, "Si_O_Si_bridges": 46, "oxygens_on_one_Si": 4, "O_O_bonds": 0}, "structure_from_the_learned_potentials": {"cell_angstrom": [10.5, 10.5, 30.0], "elements": "O Si Si O O O Si O O O O Si O Si Si O Si Si O O O Si Si O O O O O O O O O Si O O O Si Si O O O Si O O O O Si O Si O Si O O O O Si O O Si Si O O Si Si O O Si O Si O O O Hf O O Hf O O Hf O O O Hf Hf Hf O O Hf O O Hf O O Hf O O O Hf O O O O O O Hf Hf O O O O O O O O O O O Hf Hf O O O O O O Hf Hf O O Hf O O Hf Hf Hf O O O O Hf O Hf Hf Hf Ba O O Ba Ba Nb Ba Ba O O O O O Ba O O Nb O O", "tags": "1101111001111010111110111011011110010100000000110000011001111100100100001221221122211221221112221111111221112112122212211121221222112222211112211111111111111111111", "positions_angstrom": [[1.786, 2.746, 9.62], [1.916, 8.168, 9.56], [0.545, 3.571, 8.964], [1.156, 2.586, 12.142], [10.251, 4.323, 10.145], [9.013, 2.83, 12.661], [5.416, 2.908, 11.113], [4.433, 6.752, 5.377], [5.133, 9.379, 5.873], [8.992, 9.728, 10.686], [4.878, 5.579, 9.598], [9.371, 5.458, 10.885], [7.417, 9.886, 12.717], [8.955, 9.348, 7.014], [6.172, 9.098, 11.783], [5.259, 4.156, 5.433], [0.478, 7.529, 12.242], [9.013, 9.741, 12.294], [2.373, 9.568, 12.931], [5.291, 1.469, 10.409], [8.052, 4.952, 11.648], [8.358, 6.497, 8.267], [3.264, 9.91, 11.657], [7.627, 4.448, 14.258], [1.471, 8.624, 15.71], [4.256, 7.725, 7.814], [8.898, 6.541, 9.781], [10.349, 6.047, 12.001], [6.817, 6.023, 8.191], [6.285, 2.993, 12.513], [9.73, 8.418, 12.866], [6.205, 7.599, 12.179], [6.125, 0.443, 9.474], [9.848, 2.943, 7.99], [9.446, 10.3, 8.228], [4.814, 9.933, 12.215], [4.066, 5.213, 5.811], [2.4, 2.37, 11.057], [5.896, 3.523, 7.843], [5.955, 1.586, 5.918], [10.474, 4.151, 5.7], [6.244, 3.152, 6.297], [1.408, 8.662, 8.051], [2.59, 8.597, 5.81], [10.284, 9.016, 6.088], [8.441, 7.936, 7.587], [7.743, 3.866, 12.809], [9.949, 1.563, 10.408], [6.064, 0.06, 6.531], [7.864, 3.404, 6.111], [1.165, 8.214, 6.518], [2.559, 4.74, 5.363], [1.379, 4.453, 7.867], [7.589, 1.129, 9.364], [2.802, 0.854, 11.122], [1.242, 4.994, 6.315], [0.971, 6.608, 6.346], [2.488, 6.645, 9.383], [10.153, 1.905, 12.007], [9.028, 0.449, 9.624], [6.304, 9.515, 10.206], [6.393, 3.812, 10.202], [9.262, 3.897, 6.775], [3.867, 6.323, 8.604], [3.11, 9.023, 10.284], [5.434, 0.229, 8.031], [4.122, 8.143, 6.216], [0.784, 8.113, 10.731], [6.134, 4.733, 8.905], [9.126, 5.378, 7.417], [7.634, 10.082, 6.374], [3.843, 5.244, 7.41], [1.911, 10.304, 20.494], [5.531, 7.66, 22.82], [5.53, 10.383, 22.626], [0.24, 2.313, 19.229], [9.031, 7.659, 22.818], [7.283, 5.173, 24.581], [0.409, 7.553, 19.462], [5.771, 0.723, 18.667], [9.033, 10.382, 22.627], [0.28, 2.732, 24.631], [9.031, 3.88, 24.208], [9.155, 5.021, 20.428], [7.331, 2.017, 18.875], [3.78, 5.174, 24.581], [9.029, 2.409, 22.818], [3.626, 7.319, 18.847], [3.78, 7.982, 24.633], [7.28, 2.732, 24.637], [9.088, 10.077, 20.454], [4.901, 8.9, 19.236], [4.017, 3.941, 16.59], [9.032, 9.129, 24.21], [0.281, 7.981, 24.633], [0.282, 10.424, 24.584], [9.482, 6.142, 18.816], [2.119, 4.78, 20.454], [6.165, 3.628, 19.306], [5.081, 5.861, 18.705], [7.293, 5.863, 20.854], [7.347, 9.125, 20.542], [0.251, 8.988, 20.936], [0.28, 5.174, 24.581], [2.031, 3.879, 24.208], [5.773, 4.334, 17.399], [1.503, 0.747, 18.826], [3.765, 0.574, 20.938], [7.281, 10.422, 24.584], [6.414, 9.652, 16.443], [6.989, 2.707, 16.958], [9.032, 5.133, 22.624], [3.782, 3.795, 20.779], [2.032, 10.382, 22.626], [5.531, 5.134, 22.625], [5.531, 2.408, 22.821], [7.242, 1.215, 20.884], [5.531, 3.88, 24.208], [7.28, 6.544, 23.108], [3.783, 6.423, 20.914], [6.985, 5.656, 16.69], [0.226, 1.072, 20.982], [2.031, 2.408, 22.819], [9.561, 8.855, 18.704], [3.781, 2.732, 24.634], [3.78, 1.293, 23.109], [5.332, 4.982, 20.569], [7.281, 7.981, 24.635], [2.03, 5.133, 22.625], [2.031, 9.129, 24.209], [1.756, 3.422, 15.352], [3.909, 8.057, 17.047], [0.28, 6.544, 23.107], [5.532, 9.13, 24.21], [0.279, 1.293, 23.108], [2.03, 7.66, 22.817], [3.781, 10.423, 24.585], [3.914, 6.962, 14.506], [0.371, 3.778, 20.685], [4.66, 9.92, 17.222], [1.931, 6.157, 18.902], [7.28, 1.294, 23.11], [3.78, 6.544, 23.107], [5.653, 10.312, 20.491], [10.462, 10.339, 16.76], [3.458, 1.19, 16.814], [9.06, 0.915, 18.865], [9.256, 4.303, 16.395], [6.013, 1.076, 14.691], [2.44, 2.775, 16.933], [2.744, 4.931, 13.678], [6.409, 7.2, 14.645], [9.91, 0.506, 12.823], [0.284, 6.284, 21.029], [8.877, 3.462, 19.135], [1.647, 7.2, 13.262], [0.343, 2.359, 17.158], [7.28, 7.631, 18.419], [3.79, 3.252, 11.442], [4.14, 9.83, 15.088], [2.86, 8.511, 14.579], [2.018, 3.468, 18.726], [2.168, 8.68, 19.314]]}, "structure_after_r2SCAN": {"cell_angstrom": [10.5, 10.5, 30.0], "elements": "O Si Si O O O Si O O O O Si O Si Si O Si Si O O O Si Si O O O O O O O O O Si O O O Si Si O O O Si O O O O Si O Si O Si O O O O Si O O Si Si O O Si Si O O Si O Si O O O Hf O O Hf O O Hf O O O Hf Hf Hf O O Hf O O Hf O O Hf O O O Hf O O O O O O Hf Hf O O O O O O O O O O O Hf Hf O O O O O O Hf Hf O O Hf O O Hf Hf Hf O O O O Hf O Hf Hf Hf Ba O O Ba Ba Nb Ba Ba O O O O O Ba O O Nb O O", "tags": "1101111001111010111110111011011110010100000000110000011001111100100100001221221122211221221112221111111221112112122212211121221222112222211112211111111111111111111", "positions_angstrom": [[1.764, 2.71, 9.627], [1.901, 8.14, 9.559], [0.545, 3.571, 8.964], [1.128, 2.544, 12.151], [10.279, 4.339, 10.139], [8.981, 2.792, 12.66], [5.378, 2.868, 11.114], [4.433, 6.752, 5.377], [5.133, 9.379, 5.873], [8.991, 9.691, 10.671], [4.887, 5.597, 9.592], [9.34, 5.433, 10.87], [7.402, 9.8, 12.693], [8.955, 9.348, 7.014], [6.156, 9.03, 11.748], [5.259, 4.156, 5.433], [0.466, 7.462, 12.236], [9.006, 9.688, 12.28], [2.326, 9.396, 12.893], [5.256, 1.423, 10.417], [8.013, 4.847, 11.539], [8.358, 6.497, 8.267], [3.233, 9.832, 11.678], [7.595, 4.514, 14.156], [1.134, 8.381, 15.514], [4.256, 7.725, 7.814], [8.894, 6.536, 9.774], [10.235, 6.022, 12.038], [6.817, 6.023, 8.191], [6.274, 2.927, 12.494], [9.748, 8.392, 12.862], [6.2, 7.516, 12.074], [6.11, 0.42, 9.484], [9.848, 2.943, 7.99], [9.446, 10.3, 8.228], [4.797, 9.851, 12.217], [4.066, 5.213, 5.811], [2.371, 2.317, 11.07], [5.896, 3.523, 7.843], [5.955, 1.586, 5.918], [10.474, 4.151, 5.7], [6.244, 3.152, 6.297], [1.408, 8.662, 8.051], [2.59, 8.597, 5.81], [10.284, 9.016, 6.088], [8.441, 7.936, 7.587], [7.71, 3.824, 12.759], [9.929, 1.544, 10.413], [6.064, 0.06, 6.531], [7.864, 3.404, 6.111], [1.165, 8.214, 6.518], [2.559, 4.74, 5.363], [1.379, 4.453, 7.867], [7.575, 1.105, 9.377], [2.771, 0.802, 11.187], [1.242, 4.994, 6.315], [0.971, 6.608, 6.346], [2.477, 6.625, 9.355], [10.125, 1.873, 12.017], [9.017, 0.427, 9.633], [6.288, 9.482, 10.185], [6.322, 3.771, 10.182], [9.262, 3.897, 6.775], [3.867, 6.323, 8.604], [3.089, 9.006, 10.265], [5.434, 0.229, 8.031], [4.122, 8.143, 6.216], [0.765, 8.03, 10.714], [6.134, 4.733, 8.905], [9.126, 5.378, 7.417], [7.634, 10.082, 6.374], [3.843, 5.244, 7.41], [1.45, 10.099, 20.434], [5.065, 7.453, 22.733], [5.064, 10.176, 22.539], [-0.226, 2.118, 19.178], [8.565, 7.453, 22.731], [6.817, 4.967, 24.494], [-0.046, 7.368, 19.395], [5.271, 0.588, 18.585], [8.567, 10.176, 22.54], [-0.186, 2.526, 24.544], [8.565, 3.674, 24.121], [8.703, 4.83, 20.352], [6.884, 1.84, 18.769], [3.314, 4.967, 24.494], [8.563, 2.202, 22.731], [3.164, 7.162, 18.697], [3.314, 7.775, 24.546], [6.814, 2.525, 24.55], [8.623, 9.891, 20.364], [4.455, 8.719, 19.109], [3.623, 3.734, 16.395], [8.566, 8.923, 24.123], [-0.184, 7.775, 24.546], [-0.184, 10.218, 24.497], [9.044, 5.943, 18.734], [1.67, 4.618, 20.374], [5.728, 3.463, 19.195], [4.606, 5.687, 18.561], [6.836, 5.676, 20.756], [6.88, 8.944, 20.441], [-0.222, 8.787, 20.866], [-0.186, 4.968, 24.494], [1.566, 3.673, 24.121], [5.344, 4.154, 17.284], [1.059, 0.571, 18.795], [3.304, 0.36, 20.854], [6.815, 10.216, 24.497], [6.041, 9.47, 16.436], [6.548, 2.505, 16.84], [8.567, 4.927, 22.537], [3.33, 3.627, 20.678], [1.566, 10.176, 22.54], [5.066, 4.927, 22.538], [5.066, 2.202, 22.734], [6.778, 1.025, 20.779], [5.066, 3.674, 24.121], [6.814, 6.338, 23.021], [3.32, 6.246, 20.792], [6.582, 5.451, 16.6], [-0.25, 0.877, 20.905], [1.566, 2.202, 22.732], [9.123, 8.673, 18.617], [3.315, 2.526, 24.547], [3.315, 1.087, 23.022], [4.873, 4.82, 20.461], [6.816, 7.775, 24.548], [1.564, 4.927, 22.538], [1.565, 8.923, 24.122], [1.192, 3.514, 15.379], [3.357, 8.007, 16.899], [-0.186, 6.337, 23.02], [5.066, 8.924, 24.123], [-0.186, 1.087, 23.021], [1.565, 7.454, 22.73], [3.315, 10.217, 24.498], [3.853, 6.838, 14.538], [-0.074, 3.592, 20.601], [4.251, 9.82, 17.142], [1.484, 5.994, 18.79], [6.814, 1.088, 23.023], [3.314, 6.338, 23.02], [5.191, 10.135, 20.398], [10.293, 10.102, 16.759], [2.867, 1.044, 16.744], [8.615, 0.737, 18.77], [8.985, 4.244, 16.408], [5.854, 0.866, 14.649], [1.934, 2.673, 16.861], [2.643, 4.742, 13.841], [6.356, 6.996, 14.53], [9.877, 0.466, 12.811], [-0.165, 6.085, 20.942], [8.423, 3.277, 19.062], [1.644, 7.046, 13.21], [-0.081, 2.151, 17.09], [6.835, 7.445, 18.348], [3.756, 3.198, 11.448], [3.844, 9.811, 15.045], [2.698, 8.324, 14.616], [1.565, 3.319, 18.64], [1.71, 8.499, 19.233]]}, "run_times": ["melt and quench of 2 cells with the learned potential PET-MAD, 64 runs (163 atoms): 2,901 to 10,385 s each on 4 vCPUs (AMD EPYC, Intel Xeon).", "r²SCAN relaxation, 127 runs (163 atoms): 127 to 1,508 s each on 16 vCPUs (AMD EPYC, Intel Xeon).", "HSE06 single point, 4 runs (163 atoms): 476 to 915 s each on 16 vCPUs (AMD EPYC, Intel Xeon)."]}